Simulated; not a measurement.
{"formula": "Ag3(AsF6)F6", "space_group": "P-1", "property": "magnetic ground state among collinear orders", "method": {"name": "r²SCAN", "program": "dft", "known_error": "On insulators without a U in our tests, it told rightly whether a magnet has a net moment or is an antiferromagnet in 124 of 135, missed measured ordered moments by 0.4 μB on average, and gave an order to 9 of 22 that really have none. Its competing phases and elements may have used one too. Put on one zero, their energies agreed within 0.13 meV per atom in nine of ten, but about one magnetic run in fifty ended in another state."}, "notes": ["The moments are spins alone, and a site's is that within a sphere whose radius is about 0.4 of its atom's shortest bond.", "A label such as Ag1 counts that element's sites, in the structure's order."], "caution": "Some of these results are doubtful; see the notes after them.", "structure": {"cell": {"a": 5.146, "b": 5.739, "c": 7.791, "alpha": 80.22, "beta": 84.95, "gamma": 86.46}, "sites": [["Ag", "1a", 0, 0, 0], ["Ag", "1b", 0, 0, 0.5], ["Ag", "1e", 0.5, 0.5, 0], ["As", "1h", 0.5, 0.5, 0.5], ["F", "2i", 0.1131, 0.9951, 0.7447], ["F", "2i", 0.169, 0.6541, 0.0746], ["F", "2i", 0.2568, 0.3619, 0.4177], ["F", "2i", 0.3044, 0.5094, 0.6903], ["F", "2i", 0.3517, 0.1951, 0.0625], ["F", "2i", 0.3663, 0.7788, 0.4095]], "relaxed_in": "r²SCAN", "starting_structure": "a calculated one from the Alexandria database"}, "values": {"magnetic_order": "ferrimagnetic", "kind_of_order_is_decided_in_this_method": true, "net_moment_μB_per_formula_unit": 0.0, "site_moments_μB": {"Ag1": 0.4, "Ag2": -0.4, "F2": 0.06}, "list_of_orders": [{"order": "the ground state's order (spins opposed in all of the Ag1–Ag2 pairs at 3.90 Å, none of the Ag1–Ag1 pairs at 5.15 Å and none at 5.74 Å)", "energy_meV_per_magnetic_atom": 0}, {"order": "spins opposed in all of the Ag1–Ag2 pairs at 3.90 Å, none of the Ag1–Ag1 pairs at 5.15 Å and all at 5.74 Å", "energy_meV_per_magnetic_atom": 0.2}, {"order": "spins opposed in all of the Ag1–Ag2 pairs at 3.90 Å, all of the Ag1–Ag1 pairs at 5.15 Å and none at 5.74 Å", "energy_meV_per_magnetic_atom": 0.5}]}, "ground_state": {"method": "r²SCAN", "program": "dft", "energy_above_hull_meV_per_atom": 0}, "notes_on_the_results": {"notes": ["By their coarse meshes of k-points, the list's energies can be several meV off.", "The lowest orders that were compared lie within 1 meV per magnetic atom of each other, so in this method the crystal would order only below about 10 K, if at all, unless other pairs of spins couple more strongly.", "Its opposed Ag moments are equal, as in an antiferromagnet, and it counts as ferrimagnetic only because no symmetry relates their sites. Spins are opposed in all of the Ag1–Ag2 pairs at 3.90 Å and in none of the Ag1–Ag1 pairs at 5.15 Å. The pairs that F bridges at over 140° are Ag–F–Ag at 3.90 Å (147°), all opposed.", "This is the lowest state found from 13 collinear starts. The list's distances and energies, per magnetic atom, are from rougher runs with fewer k-points, on the structure relaxed from parallel spins. Some spins of a parallel start turned over by themselves, so there is no relaxed parallel state to compare with. The list leaves out further states, from +0.6 up. The atoms that count as magnetic here are 2/3 of the Ag.", "Without a U, the gap in r²SCAN of a compound with moments on an open d shell can be several times too narrow."]}}